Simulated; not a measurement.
{"formula": "NaSc(SeO3)2", "space_group": "Pnma", "property": "the gap and the moments in a hybrid functional", "method": {"name": "a hybrid functional, starting from the crystal as relaxed in r²SCAN", "program": "dft", "settings": {"hybrid": "r2SCAN0"}, "run_in": "r²SCAN0", "as_run": ["The DFT code calculated the crystal as relaxed in r²SCAN, with no atom moved, in r²SCAN0, which has 25% exact exchange at every range, with the rest of exchange and correlation from r²SCAN."], "in_general": "Bands and any moments are made self-consistent in the hybrid from the ground state's magnetic order, with atoms held and without spin–orbit coupling. The less a crystal screens, the more exact exchange it needs. In our tests against 125 nonmagnetic solids' measured gaps, HSE06 was mostly nearer where PBE0 gave under 5 eV, which averaged 0.5 too wide. PBE0 was nearer above. Beyond 6.5 eV both fell short. The DFT code gives the levels and the moments, and our own scripts find the band edges among them."}, "notes": ["The DFT code calculated the crystal as relaxed in r²SCAN, with no atom moved, in r²SCAN0, which has 25% exact exchange at every range, with the rest of exchange and correlation from r²SCAN."], "values": {"band_gap_by_r²SCAN0_in_eV": 6.39}, "structure": {"cell": {"a": 12.793, "b": 5.497, "c": 8.149}, "sites": [["Na", "4c", 0.1073, 0.25, 0.0129], ["Sc", "4c", 0.4008, 0.25, 0.2008], ["Se", "4c", 0.2081, 0.25, 0.4952], ["Se", "4c", 0.4293, 0.25, 0.7826], ["O", "4c", 0.336, 0.25, 0.4383], ["O", "4c", 0.476, 0.25, 0.9766], ["O", "8d", 0.0037, 0.5131, 0.1974], ["O", "8d", 0.2102, 0.0079, 0.625]], "relaxed_in": "r²SCAN", "starting_structure": "a measured one from the Crystallography Open Database"}, "notes_on_the_results": {"notes": ["Band gap (r²SCAN0): 6.39 eV, indirect, from Γ to a point near k = (0, 0, 0.33). At their nearest, the two edges' k-points lie 0.26 Å⁻¹ apart. The least direct gap is 6.45 eV, at Γ. r²SCAN's own gap is 4.32 eV, from Γ to the zone-boundary point k = (0, 0, 0.5), and its least direct gap is 4.37 eV. Here k is in the reciprocal axes of the conventional cell."]}, "run_times": {"this_calculation": ["r²SCAN0 single point with band energies (40 atoms, 18 k-points, bands at 6 k-points): 37 s on 32 vCPUs (AMD EPYC)."]}}